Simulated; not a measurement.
{"formula": "In2CrF4", "space_group": "P2/m", "property": "orbital make-up of the electronic states", "method": {"name": "r²SCAN+U+rVV10 (U = 1 eV on Cr), with Löwdin's projections of the states", "program": "our DFT code", "known_error": "In our tests on eleven compounds of Cr to Ni, VASP's U, which acts on other orbitals than our DFT code's, gave the d states 1 to 9 points more of the valence edge, in one made the lowest empty state another band's, and moved the d states' centre up by up to 0.4 eV and the anion's p down by up to 0.6 in the five where those were compared, while another choice of orbitals often changes a share by 10 to 60% of itself."}, "notes": ["Our DFT code projects the states on free atoms' orbitals, made orthogonal by Löwdin's method, and our own script averages over energy, so counts and shares are approximate.", "A shell's centre is the mean energy of the middle 80% of its filled states, over all its element's atoms, and its marks are the means around their 10% and 90% points. Its count includes its share of the bonds, so a formally empty shell has one too.", "What a shell has below the lowest energy that is counted, as in the 2s bands of N, O and F, is left out, so its count can be short.", "Energies are from the Fermi level, and states are counted down to −12 eV, or −17 for In 5s. A shell may have gaps between its marks, so its centre is a mean and needn't be a level. Weight in a distant band can pull a mark far out, and the centre too.", "The U lowers the filled states of the shell that it acts on and raises the empty ones, so these figures depend on its size.", "Densities of states are of both spins, and are converged to about 5%, except beside narrow peaks and in dips. Those at the Fermi level are averaged over about 0.1 eV, so beside a steep edge they take in its tail.", "The rest of the states lies in shells that aren't named, such as most elements' outer s, or in no orbital, as between the atoms. Most metals' empty p shells aren't projected on, so their neighbours' counts and shares take in part of that weight.", "These states are calculated without spin–orbit coupling, which would split In 5p.", "The remaining notes are on the crystal's structure and ground state.", "r²SCAN+U+rVV10 can choose the wrong magnetic order, or give one to a crystal that really has none."], "caution": "The crystal's structure or ground state is in some doubt; see the notes after the results.", "structure": {"cell": {"a": 4.926, "b": 3.127, "c": 7.743, "beta": 106.65}, "sites": [["In", "2m", 0.3109, 0, 0.6232], ["Cr", "1b", 0, 0.5, 0], ["F", "2m", 0.0762, 0, 0.8524], ["F", "2n", 0.443, 0.5, 0.1811]], "relaxed_in": "r²SCAN+U+rVV10 (U = 1 eV on Cr)", "starting_structure": "a calculated one from the Alexandria database"}, "values": {"filled_shells": {"In 5s": {"electrons_per_atom": 1.2, "centre_eV": -4.86, "lower_mark_eV": -8.7, "upper_mark_eV": -1.3}, "In 5p": {"electrons_per_atom": 1.1, "centre_eV": -4.54, "lower_mark_eV": -8.1, "upper_mark_eV": -0.7}, "Cr 3d": {"electrons_per_atom": 4.3, "centre_eV": -2.59, "lower_mark_eV": -7.4, "upper_mark_eV": -0.6}, "F 2p": {"electrons_per_atom": 5.6, "centre_eV": -6.87, "lower_mark_eV": -8.3, "upper_mark_eV": -5.4}}, "states_at_the_fermi_level_per_eV_per_atom": 0.12, "mean_states_per_eV_per_atom_in_ranges_from_the_fermi_level": {"−1.5 to 0 eV": 0.16, "−0.3 to 0 eV": 0.15, "0 to 0.3 eV": 0.13, "0 to 1.5 eV": 0.24}, "shares_at_the_fermi_level_percent": {"In 5p": 43, "In 5s": 20, "Cr 3d": 19, "F 2p": 13, "the rest": 5}, "states_at_the_fermi_level_per_eV_per_atom_of_its_element": {"In 5s": 0.086, "In 5p": 0.19, "Cr 3d": 0.16, "F 2p": 0.027}}, "ground_state": {"method": "r²SCAN+U+rVV10", "program": "our DFT code", "energy_above_hull_meV_per_atom": 155, "magnetic_order": "antiferromagnetic", "kind_of_order_is_decided_in_this_method": false}, "notes_on_the_results": {"notes": ["Within 1.5 eV of the Fermi level the density of states, per eV and atom and averaged over about 0.1 eV, is highest (0.50) at +1.30 eV. Within 1.5 eV of the Fermi level it is lowest (0.080) at −1.30 eV.", "The remaining notes are on the crystal's structure and ground state.", "The crystal's strongest bonds, judged by their lengths, formed layers before its relaxation, and now form a three-dimensional network.", "The magnetic order is undecided, since the lowest states are too close to rank with confidence.", "The electrons with a U may settle in several states, and this is the lowest that a search found in this cell.", "The crystal comes out as a metal with its U, which suits insulators: a U favours moments, and an order of charges or orbitals that would open a gap can be missed."]}, "run_times": {"this_property": ["Our DFT code, r²SCAN+U+rVV10 single point with density of states (14 atoms, 240 k-points, 1,386-point k-mesh for the density of states, spin-polarised): 69 s on 16 vCPUs (AMD EPYC)."]}}